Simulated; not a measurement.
{"formula": "Zr6N", "space_group": "P-31m", "property": "electric field gradients and quadrupole couplings", "method": {"name": "r²SCAN", "program": "dft", "known_error": "In our tests on 74 crystals, 83 quadrupole couplings of various elements lay typically 10% from the measured ones, and within 25% four times in five, though small ones can be far off."}, "notes": ["The gradients are for atoms at rest. Vzz is the tensor's principal value of largest size. A coupling is the size of eQVzz/h, for the isotope's tabulated quadrupole moment Q (Stone, IAEA, INDC(NDS)-0833, 2021)."], "caution": "Some of these results are doubtful; see the notes after them.", "structure": {"cell": {"a": 5.686, "c": 5.177}, "sites": [["Zr", "6k", 0.3255, 0, 0.2494], ["N", "1a", 0, 0, 0]], "relaxed_in": "r²SCAN", "starting_structure": "a calculated one, made by putting other elements into a structure from the Materials Project or the Crystallography Open Database and relaxing it with the learned potential PET-OMat"}, "values": {"sites": {"Zr": {"Vzz_1e21_V_per_m2": -8.42, "asymmetry": 0.56, "isotope": "91Zr", "quadrupole_coupling_size_MHz": 35.8, "highest_NQR_line_MHz": 10.2}, "N": {"Vzz_1e21_V_per_m2": -0.35, "asymmetry": 0.0, "Vzz_axis": "along c", "isotope": "14N", "quadrupole_coupling_size_MHz": 0.173, "highest_NQR_line_MHz": 0.13}}}, "ground_state": {"method": "r²SCAN", "program": "dft", "energy_above_hull_meV_per_atom": 18, "magnetic_order": "none"}, "notes_on_the_results": {"notes": ["By Löwdin's projections, N's p orbital along the axis of Vzz holds 1.42 electrons, and the two across it 1.40 each on average. These counts move charge from anions to cations, so they compare only between sites with like neighbours, and to about 0.03 electron. In our tests an imbalance of under 0.2 electron followed the gradient poorly.", "At Zr, a coarser mesh of k-points may change the gradient by up to a quarter, or by 0.04 × 10²¹ V/m² where it is small."]}, "run_times": {"this_property": ["r²SCAN single point with electric field gradients (7 atoms, 3,600 k-points): 11 s on 16 vCPUs (AMD EPYC).", "r²SCAN single point with electric field gradients (7 atoms, 1,452 k-points): 16 s on 4 vCPUs (AMD EPYC).", "r²SCAN single point (7 atoms, 768 k-points): 15 s on 4 vCPUs (AMD EPYC).", "Together these used 5.0 vCPU-minutes."]}}